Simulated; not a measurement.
{"material": "amorphous MgSrO₂ on monolayer WSe₂", "family": "amorphous insulators on monolayer channels", "design": {"channel": "WSe2", "host": "Sr", "guest": "Mg", "share": 0.5, "nitrogen": 0}, "what": "one cell of amorphous MgSrO₂", "formula": "Mg29Sr29O58", "method": "Quenched from the melt with the learned potential PET-MAD, which also gave the vibrations, and relaxed with its cell in r²SCAN (our DFT code). The gap with vibrations is from one snapshot, so its difference from the gap at rest is noisy. A gap is at Γ. It passes over one filled level for every 20 anions, and up to as many empty ones that are spread over fewer than ten atoms. The optical permittivity is from r²SCAN in VASP.", "check_against_measurements": {"summary": "This method failed its check, against 20 barriers for holes by photoemission on MoS₂ and WS₂ of one or more layers. A change of insulator was 1.31 eV off (root mean square), where 0.5 was allowed and predicting no change gives 1.28. The values were 1.0 eV off, and the worst, one each of TiO₂ and ZnO, 2.5 eV. Three changes of channel on silica were 0.95 eV off, against 0.57. Six conduction edges by internal photoemission were from 0.4 eV too low to 1.4 eV too high. These figures are from before hydrogen was tethered to the anions in the melt. The channel's gap, which the barrier for electrons subtracts, is unchecked, as are the density, the permittivity and the bonds.", "properties": {}}, "caveats": ["By our own rule, a cell is partly crystallised if its cations' strongest Bragg peak is over half a perfect crystal's. Glassy ones have 0.15 to 0.4 of it, and some lie between.", "The hybrid's gaps of these glasses can miss those of real films by about 2 eV either way. Silica's is 9.9 eV against a measured 8.9 (Afanas'ev and Stesmans, 2000)."], "quench_ps": 13.8, "partly_crystallised": false, "density_g_cm3": 3.703, "optical_permittivity_zz": 3.114, "gap_ev": {"r2scan": 2.502, "hse06": 3.472, "dielectric_dependent_pbe0": 4.806, "dielectric_dependent_pbe0_with_vibrations": 4.715}, "cations": {"Mg": {"anions_around": 4.034, "median_bond_angstrom": 1.991}, "Sr": {"anions_around": 5.414, "median_bond_angstrom": 2.52}}, "largest_force_left_ev_angstrom": 0.028, "structure_from_learned_potential": {"lattice_angstrom": [[12.323, 0.0, 0.0], [0.0, 12.323, 0.0], [0.0, 0.0, 12.323]], "sites_fractional": [["O", 0.7241, 0.8478, 0.1681], ["Mg", 0.1029, 0.1907, 0.9709], ["O", 0.4012, 0.9209, 0.3606], ["O", 0.8854, 0.4126, 0.0877], ["Mg", 0.6843, 0.6896, 0.1493], ["O", 0.9873, 0.8897, 0.1123], ["Sr", 0.9489, 0.3891, 0.8864], ["Sr", 0.4407, 0.4811, 0.7473], ["Mg", 0.7926, 0.7904, 0.3108], ["Sr", 0.728, 0.6675, 0.7319], ["O", 0.7655, 0.3134, 0.8788], ["Mg", 0.4259, 0.5219, 0.472], ["O", 0.0229, 0.5653, 0.198], ["Sr", 0.6938, 0.4587, 0.0091], ["O", 0.1846, 0.7353, 0.2544], ["Sr", 0.3522, 0.3342, 0.0296], ["Mg", 0.9577, 0.7275, 0.5151], ["Mg", 0.9317, 0.558, 0.0613], ["O", 0.2623, 0.8503, 0.5733], ["Sr", 0.2209, 0.2527, 0.5037], ["O", 0.4145, 0.653, 0.836], ["O", 0.1706, 0.2791, 0.0793], ["Sr", 0.5597, 0.3091, 0.5175], ["Sr", 0.7592, 0.3149, 0.3591], ["O", 0.6073, 0.1097, 0.5596], ["Sr", 0.5904, 0.2358, 0.8875], ["Sr", 0.835, 0.1279, 0.8624], ["O", 0.8815, 0.7412, 0.8092], ["Sr", 0.4186, 0.7503, 0.672], ["O", 0.0285, 0.1783, 0.5141], ["Sr", 0.5368, 0.7749, 0.3883], ["Mg", 0.8707, 0.1958, 0.5599], ["O", 0.9533, 0.7887, 0.3543], ["O", 0.643, 0.0677, 0.8088], ["O", 0.6862, 0.6657, 0.3062], ["O", 0.0806, 0.6203, 0.4758], ["O", 0.161, 0.0475, 0.9967], ["Mg", 0.0501, 0.6614, 0.3205], ["Sr", 0.6468, 0.0581, 0.3833], ["O", 0.7263, 0.8856, 0.6916], ["Sr", 0.4686, 0.1209, 0.6811], ["Mg", 0.5959, 0.9139, 0.8002], ["Mg", 0.9815, 0.6253, 0.7947], ["O", 0.8649, 0.0804, 0.6668], ["Mg", 0.0159, 0.9921, 0.9943], ["Mg", 0.2965, 0.9589, 0.6832], ["Sr", 0.5492, 0.4997, 0.2648], ["O", 0.7958, 0.3308, 0.5599], ["O", 0.8098, 0.6757, 0.5409], ["Sr", 0.0872, 0.7267, 0.0786], ["O", 0.9809, 0.3086, 0.2723], ["Mg", 0.8868, 0.8821, 0.7379], ["O", 0.3574, 0.9488, 0.1349], ["O", 0.7626, 0.2116, 0.1813], ["Mg", 0.1791, 0.3495, 0.7672], ["Mg", 0.902, 0.2619, 0.1289], ["O", 0.9235, 0.9605, 0.8733], ["O", 0.1792, 0.9484, 0.3369], ["O", 0.5908, 0.496, 0.4676], ["O", 0.5773, 0.7415, 0.5713], ["Mg", 0.0433, 0.8977, 0.2689], ["Mg", 0.9173, 0.4566, 0.246], ["O", 0.3507, 0.4304, 0.1993], ["Mg", 0.3995, 0.3088, 0.3074], ["Mg", 0.6046, 0.2217, 0.1724], ["O", 0.5609, 0.0701, 0.199], ["O", 0.0772, 0.2445, 0.8238], ["O", 0.4147, 0.6283, 0.3477], ["Sr", 0.3529, 0.631, 0.1557], ["Sr", 0.0668, 0.0789, 0.705], ["O", 0.9529, 0.1458, 0.0307], ["Sr", 0.7186, 0.4065, 0.7184], ["O", 0.333, 0.5865, 0.5842], ["Mg", 0.2825, 0.8702, 0.2489], ["Mg", 0.2795, 0.9729, 0.459], ["O", 0.6158, 0.8113, 0.9188], ["Sr", 0.2888, 0.914, 0.9424], ["Sr", 0.8327, 0.0279, 0.1758], ["Sr", 0.168, 0.1018, 0.1892], ["O", 0.7974, 0.632, 0.0598], ["Mg", 0.4126, 0.0475, 0.2522], ["O", 0.8232, 0.1406, 0.4164], ["Mg", 0.7152, 0.8099, 0.5522], ["Mg", 0.7274, 0.5809, 0.438], ["O", 0.4349, 0.9392, 0.7609], ["Mg", 0.972, 0.1797, 0.3636], ["O", 0.5462, 0.6315, 0.092], ["Mg", 0.71, 0.0436, 0.6605], ["O", 0.3194, 0.1734, 0.2945], ["O", 0.8424, 0.4892, 0.3748], ["O", 0.8912, 0.5046, 0.7379], ["O", 0.53, 0.3086, 0.7175], ["Mg", 0.1773, 0.5558, 0.6049], ["O", 0.2905, 0.4123, 0.8555], ["O", 0.0317, 0.5746, 0.9412], ["Sr", 0.9476, 0.4581, 0.5508], ["O", 0.5491, 0.316, 0.0558], ["O", 0.9871, 0.0461, 0.2859], ["O", 0.1205, 0.6573, 0.716], ["O", 0.3781, 0.3675, 0.4546], ["Sr", 0.9228, 0.9752, 0.4701], ["O", 0.1451, 0.4024, 0.6251], ["O", 0.5631, 0.2968, 0.3097], ["Mg", 0.1295, 0.8119, 0.6738], ["O", 0.2588, 0.7339, 0.0164], ["O", 0.2888, 0.0853, 0.5862], ["Mg", 0.5428, 0.6632, 0.9268], ["O", 0.6212, 0.5408, 0.8435], ["Sr", 0.5516, 0.9092, 0.089], ["O", 0.9887, 0.8548, 0.6107], ["Sr", 0.2593, 0.7136, 0.4384], ["Sr", 0.2313, 0.607, 0.8739], ["Sr", 0.1527, 0.4041, 0.2134], ["Sr", 0.8194, 0.8102, 0.9764], ["O", 0.1762, 0.9263, 0.7733], ["O", 0.7383, 0.8921, 0.4204]]}, "structure_after_r2scan": {"lattice_angstrom": [[12.243, 0.014, -0.339], [0.014, 12.435, 0.18], [-0.339, 0.18, 12.305]], "sites_fractional": [["O", 0.7263, 0.8454, 0.1642], ["Mg", 0.0988, 0.1884, 0.9665], ["O", 0.4109, 0.9391, 0.358], ["O", 0.8895, 0.415, 0.0956], ["Mg", 0.6886, 0.6872, 0.1485], ["O", 0.9809, 0.8924, 0.1175], ["Sr", 0.956, 0.3894, 0.9033], ["Sr", 0.4372, 0.4737, 0.7559], ["Mg", 0.7872, 0.794, 0.3136], ["Sr", 0.7352, 0.6655, 0.7428], ["O", 0.7691, 0.3133, 0.8852], ["Mg", 0.4239, 0.5181, 0.4676], ["O", 0.0205, 0.5708, 0.2084], ["Sr", 0.6957, 0.4526, 0.0123], ["O", 0.1692, 0.7585, 0.2619], ["Sr", 0.3477, 0.316, 0.0387], ["Mg", 0.9567, 0.728, 0.5199], ["Mg", 0.9305, 0.5601, 0.0674], ["O", 0.2644, 0.8492, 0.5676], ["Sr", 0.2088, 0.2643, 0.5112], ["O", 0.4107, 0.6451, 0.8419], ["O", 0.1474, 0.2984, 0.0602], ["Sr", 0.5563, 0.3053, 0.5176], ["Sr", 0.7519, 0.317, 0.364], ["O", 0.6037, 0.1096, 0.5606], ["Sr", 0.597, 0.2294, 0.8914], ["Sr", 0.8465, 0.1344, 0.8532], ["O", 0.8918, 0.7428, 0.8215], ["Sr", 0.4219, 0.744, 0.6759], ["O", 0.0263, 0.1786, 0.52], ["Sr", 0.5351, 0.7774, 0.3839], ["Mg", 0.8696, 0.1952, 0.5621], ["O", 0.9479, 0.7952, 0.3616], ["O", 0.651, 0.0625, 0.8104], ["O", 0.6842, 0.6676, 0.3072], ["O", 0.08, 0.6259, 0.4814], ["O", 0.1634, 0.0496, 0.0079], ["Mg", 0.0411, 0.6705, 0.3257], ["Sr", 0.6304, 0.0559, 0.3849], ["O", 0.7283, 0.8819, 0.6915], ["Sr", 0.4708, 0.1195, 0.6824], ["Mg", 0.6018, 0.9096, 0.7958], ["Mg", 0.9871, 0.6251, 0.8039], ["O", 0.8657, 0.0742, 0.6637], ["Mg", 0.0146, 0.9953, 0.0051], ["Mg", 0.3, 0.9566, 0.6766], ["Sr", 0.5444, 0.5011, 0.2621], ["O", 0.7953, 0.3296, 0.5683], ["O", 0.8106, 0.6711, 0.5451], ["Sr", 0.0801, 0.7318, 0.0808], ["O", 0.0012, 0.3039, 0.2757], ["Mg", 0.8922, 0.881, 0.7428], ["O", 0.3773, 0.9169, 0.131], ["O", 0.7656, 0.2231, 0.185], ["Mg", 0.1696, 0.3436, 0.7696], ["Mg", 0.906, 0.2638, 0.1323], ["O", 0.9318, 0.9651, 0.8734], ["O", 0.1878, 0.9729, 0.3232], ["O", 0.5909, 0.4897, 0.4623], ["O", 0.5741, 0.7377, 0.5703], ["Mg", 0.0457, 0.9019, 0.2734], ["Mg", 0.9255, 0.4516, 0.2565], ["O", 0.3523, 0.4386, 0.1884], ["Mg", 0.3984, 0.3084, 0.2948], ["Mg", 0.605, 0.2234, 0.1704], ["O", 0.5724, 0.0674, 0.1808], ["O", 0.0641, 0.2379, 0.8175], ["O", 0.4102, 0.6309, 0.3447], ["Sr", 0.3617, 0.6457, 0.1472], ["Sr", 0.0662, 0.0727, 0.7035], ["O", 0.9533, 0.1461, 0.0372], ["Sr", 0.718, 0.4079, 0.721], ["O", 0.3355, 0.5781, 0.583], ["Mg", 0.2824, 0.8802, 0.248], ["Mg", 0.2883, 0.9795, 0.4537], ["O", 0.6218, 0.8015, 0.9114], ["Sr", 0.2818, 0.9094, 0.9441], ["Sr", 0.821, 0.0333, 0.1756], ["Sr", 0.1487, 0.1252, 0.1954], ["O", 0.7966, 0.6344, 0.0567], ["Mg", 0.4192, 0.0457, 0.2225], ["O", 0.8145, 0.1424, 0.4192], ["Mg", 0.7135, 0.804, 0.555], ["Mg", 0.728, 0.5781, 0.4377], ["O", 0.4414, 0.9355, 0.7566], ["Mg", 0.9648, 0.1784, 0.3682], ["O", 0.5496, 0.6278, 0.0902], ["Mg", 0.7113, 0.0391, 0.6607], ["O", 0.3373, 0.1827, 0.2243], ["O", 0.8432, 0.4853, 0.3772], ["O", 0.8926, 0.5067, 0.7486], ["O", 0.532, 0.3064, 0.7171], ["Mg", 0.1779, 0.557, 0.6089], ["O", 0.2884, 0.3994, 0.8561], ["O", 0.0367, 0.5701, 0.9545], ["Sr", 0.9431, 0.4621, 0.563], ["O", 0.5489, 0.3152, 0.0486], ["O", 0.9759, 0.0446, 0.2948], ["O", 0.1245, 0.6535, 0.7217], ["O", 0.3703, 0.363, 0.4402], ["Sr", 0.911, 0.9734, 0.4724], ["O", 0.1407, 0.4044, 0.6266], ["O", 0.5609, 0.2908, 0.3081], ["Mg", 0.1332, 0.8082, 0.6743], ["O", 0.2464, 0.7326, 0.0136], ["O", 0.2922, 0.0868, 0.5794], ["Mg", 0.548, 0.6569, 0.926], ["O", 0.6228, 0.5385, 0.8426], ["Sr", 0.5603, 0.9066, 0.0718], ["O", 0.9873, 0.8525, 0.6154], ["Sr", 0.2601, 0.7105, 0.4388], ["Sr", 0.2324, 0.5944, 0.8852], ["Sr", 0.1535, 0.4199, 0.1942], ["Sr", 0.8214, 0.815, 0.9797], ["O", 0.1833, 0.9249, 0.7672], ["O", 0.7277, 0.8894, 0.421]]}, "run_times": ["r²SCAN and HSE06 on the channel in our DFT code, 2 runs (3 to 12 atoms): 24 to 45 s each on 16 vCPUs (AMD EPYC, Intel Xeon).", "melt, quench and vibrations of the glass with PET-MAD, 6 runs (116 atoms): 2,060 to 2,735 s each on 4 vCPUs (AMD EPYC).", "r²SCAN relaxation of the glass in our DFT code, 6 runs (116 atoms): 131 to 851 s each on 16 vCPUs (AMD EPYC).", "levels of the glass in our DFT code, once with HSE06 and twice with dielectric-dependent PBE0, 6 runs (116 atoms): 345 to 571 s each on 16 vCPUs (AMD EPYC, Intel Xeon).", "melt and quench of the film with PET-MAD, 16 runs (148 atoms): 2,002 to 3,001 s each on 4 vCPUs (AMD EPYC).", "relaxation of the sheet on the film with PET-MAD and D3, 16 runs (184 atoms): 338 to 1,171 s each on 4 vCPUs (AMD EPYC, Intel Xeon).", "r²SCAN+rVV10 relaxation of the stack in our DFT code, 16 runs (184 atoms): 111 to 440 s each on 16 vCPUs (AMD EPYC, Intel Xeon)."]}